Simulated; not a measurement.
{"material": "amorphous Sb₁₆As₁₄Se₇₀", "nominal_atomic_percent": {"As": 14.0, "Sb": 16.0, "Se": 70.0}, "how_its_cells_were_made": "A learned potential (a NEP) cooled 6 melts of about 100 atoms (starting temperature 1200 K) at 0.7 K/ps, under 0.3 GPa, and another, PET-MAD, annealed them. VASP, in r²SCAN+rVV10 without spin, then relaxed each glass's atoms and volume at 0 K. The melts were cooled under a load, which was chosen to bring six trial glasses near their measured densities. So fast a quench leaves more disorder than a real glass has, and the composition may really crystallise or unmix.", "cell": "Number 4 of 6. One cell's values scatter about the glass's.", "atoms_in_the_cell": {"As": 14, "Sb": 16, "Se": 70}, "structure": {"method": "A learned potential's quench, last relaxed in r²SCAN+rVV10 by our DFT code.", "cubic_cell_side_angstrom": 14.328, "positions_angstrom": {"As": [[2.39, 13.7, 13.45], [9.82, 0.18, 12.03], [13.69, 7.45, 0.12], [12.24, 9.15, 8.03], [1.08, 10.72, 8.71], [3.73, 2.13, 10.21], [8.13, 14.3, 2.99], [14.13, 1.94, 0.13], [12.58, 5.33, 11.65], [1.52, 12.75, 5.64], [4.96, 11.52, 12.39], [4.96, 6.61, 13.4], [4.04, 10.59, 5.12], [6.16, 6.92, 10.11]], "Sb": [[5.05, 10.32, 8.96], [1.37, 3.78, 7.35], [7.78, 10.6, 5.98], [0.99, 1.4, 3.83], [3.16, 5.9, 4.7], [6.12, 10.68, 2.16], [7.46, 1.19, 9.62], [8.14, 4.41, 3.53], [11.09, 9.56, 1.53], [13.81, 7.88, 3.89], [12.89, 12.41, 9.25], [2.18, 4.94, 0.85], [10.87, 1.63, 4.64], [6.62, 4.14, 7.22], [13.03, 1.83, 10.8], [8.69, 4.25, 11.35]], "Se": [[7.23, 9.01, 9.58], [8.23, 5.42, 8.98], [4.38, 5.31, 8.02], [9.97, 8.4, 7.61], [11.48, 7.17, 2.4], [12.46, 9.34, 13.63], [4.24, 9.17, 3.19], [7.27, 12.98, 10.34], [1.73, 10.91, 11.02], [0.64, 5.5, 4.2], [12.9, 3.8, 1.11], [13.91, 0.13, 5.99], [5.13, 1.4, 8.42], [11.79, 10.25, 10.13], [6.1, 1.12, 2.33], [4.19, 5.39, 2.37], [7.21, 6.38, 12.28], [2.02, 2.3, 1.25], [13.17, 10.66, 2.8], [3.95, 4.4, 13.29], [9.4, 4.64, 0.18], [6.72, 2.44, 11.75], [1.9, 13.3, 11.08], [8.02, 0.25, 13.68], [2.25, 8.55, 8.91], [1.89, 11.52, 0.05], [10.46, 6.7, 13.87], [13.52, 2.42, 6.76], [4.19, 7.82, 11.51], [8.62, 0.67, 6.18], [3.94, 10.33, 14.25], [13.1, 13.13, 11.98], [11.25, 2.03, 12.73], [10.04, 3.62, 6.19], [5.99, 12.23, 4.97], [14.19, 6.91, 10.82], [6.47, 12.4, 8.15], [8.59, 12.98, 1.03], [1.12, 7.48, 12.74], [9.52, 10.89, 3.86], [6.61, 5.89, 5.29], [1.28, 7.45, 7.06], [4.76, 13.72, 13.45], [10.05, 13.24, 6.83], [10.53, 7.42, 5.53], [0.54, 2.92, 12.38], [12.93, 3.14, 3.38], [7.81, 9.16, 3.66], [12.29, 13.96, 2.15], [12.37, 4.14, 9.6], [5.21, 9.09, 6.65], [7.26, 5.09, 1.1], [0.9, 8.43, 1.72], [11.99, 12.4, 3.94], [10.53, 6.69, 11.46], [7.22, 10.82, 12.94], [7.0, 9.12, 0.22], [9.54, 1.88, 2.41], [12.44, 11.14, 6.75], [11.63, 5.41, 6.02], [0.3, 13.73, 2.25], [6.22, 2.7, 4.06], [10.9, 14.1, 8.94], [11.01, 12.64, 12.93], [3.05, 3.31, 5.41], [3.1, 14.06, 4.53], [1.77, 1.72, 8.86], [2.61, 12.43, 7.77], [1.51, 9.17, 5.46], [3.91, 4.57, 10.21]]}}, "density": {"method": "The volume that VASP's r²SCAN+rVV10 gave after the learned potential's quench.", "known_error": "It was about 4% under the measured density in 32 chalcogenide glasses and films.", "g_per_cm3": 4.81}, "thermal_conductivity": {"method": "Calculated by the harmonic theory of Allen and Feldman, in r²SCAN+rVV10 without spin, by our plane-wave PAW DFT code. That relaxed the cell's atoms again at its volume, to 0.003 eV/Å, and found its force constants by perturbation theory, at 300 eV and Γ. They were interpolated to 4×4×4 wavevectors, with the long-ranged forces of the Born charges. A mode's diffusivity sums its couplings to the others by the heat flux, and we gave that sum's delta function a Gaussian's standard deviation of 0.35 meV, which is four spacings of the lower half of the modes. The modes have Bose–Einstein statistics, and the structure is frozen at every temperature. Anharmonicity, the long free paths of sound waves, any electrons' heat and a film's interfaces are left out.", "known_error": "It usually reads low, and it failed its check on changes. For about 35 chalcogenide glasses and films at room temperature, it gave a median of about 0.75 of the measured value, and 0.6 to 1.15 for eight in ten. Most bulk selenides read about 0.7, as did Ge₂Sb₂Te₅, the best-measured film, while one laboratory's films and two Te-rich glasses mostly read high. It followed the changes among bulk Ge–Ga–Se glasses, but among like tellurides it did worse than assuming none. Other temperatures are unchecked, and many such glasses soften or crystallise below 600 K.", "at_300_k_w_per_m_k": 0.151, "along_x_y_and_z_at_300_k_w_per_m_k": [0.147, 0.135, 0.17], "by_temperature_w_per_m_k": {"100 K": 0.137, "150 K": 0.145, "200 K": 0.148, "250 K": 0.15, "300 K": 0.151, "400 K": 0.152, "500 K": 0.152, "600 K": 0.152}}, "run_times": ["r²SCAN+rVV10 relaxation, perturbation theory with a field and Allen–Feldman sums in our DFT code (100 atoms): 1,020 s on 16 vCPUs (AMD EPYC)."]}